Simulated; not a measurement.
{"formula": "Rh5Zn2Al", "space_group": "I4/mmm", "property": "Bader charges", "method": {"name": "r²SCAN, with Bader's analysis of the density", "program": "our DFT code", "known_error": "In our tests on over 100 crystals, our DFT code's and VASP's mean charges of an element differed by 0.01 e in the median, and by about 0.3 e at most, in perchlorates, where our DFT code's match a calculation with all the electrons."}, "notes": ["Sites are numbered by element in the order of the structure's list, and are given only where an element's atoms differ by 0.05 e or more.", "A Bader charge is not an oxidation state: in a salt it's usually smaller, and in an alloy it also counts how the atoms share the space.", "Our own script averages the atoms' charges, and gives any maximum of the density on a bond between two like atoms of a non-metal or metalloid to those atoms.", "Electrons between the atoms, as in an electride, count as an atom's unless the density has a maximum there."], "structure": {"cell": {"a": 3.942, "c": 13.938}, "sites": [["Rh", "2a", 0, 0, 0], ["Rh", "8g", 0, 0.5, 0.1259], ["Zn", "4e", 0, 0, 0.2508], ["Al", "2b", 0, 0, 0.5]], "relaxed_in": "r²SCAN", "starting_structure": "a calculated one from the Alexandria database"}, "values": {"mean_charges_e": {"Rh": -0.57, "Zn": 0.4, "Al": 2.04}, "charges_of_unlike_sites_e": {"Rh1": -0.36, "Rh2": -0.62}, "mean_basin_volumes_Å3": {"Rh": 16.3, "Zn": 10.8, "Al": 5.4}}, "ground_state": {"method": "r²SCAN", "program": "our DFT code", "energy_above_hull_meV_per_atom": 103, "magnetic_order": "none"}, "run_times": {"this_property": ["Our DFT code, r²SCAN single point with Bader charges (8 atoms, 800 k-points): 42 s on 4 vCPUs (Intel Xeon)."]}}